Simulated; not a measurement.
{"formula": "Rb3NiO3", "space_group": "Cmcm", "property": "effective masses", "method": {"name": "r²SCAN+U without spin–orbit coupling or phonons, as the bare bands' conductivity masses, averaged over each edge's carriers at 300 K", "program": "The DFT code and BoltzTraP2 26.3.1"}, "notes": ["A carrier's mass is the harmonic mean over directions.", "The distance to the next band is the least at one k-point, among the states within 0.1 eV of the edge.", "The masses are averaged over magnetic domains.", "The moments are held in their order, which a real crystal may have lost at 300 K. Another order, even of nearly the same energy, can halve or double a heavy mass.", "Values are capped at 50 mₑ. A heavier mass is only rough, and the interpolation's noise can make it far too light.", "These masses can depend strongly on the U, and with the same U two codes differed by a quarter in one of our tests. Real carriers in such a crystal may hop as small polarons, which are left out.", "The remaining notes are on the crystal's structure and ground state.", "In our tests on oxides, the gap in r²SCAN with a U missed measured ones by 0.5 eV on average, and was about as often too wide as too narrow.", "r²SCAN+U can choose the wrong magnetic order, or give one to a crystal that really has none."], "caution": "Some of these results are doubtful; see the notes after them.", "structure": {"cell": {"a": 9.236, "b": 11.271, "c": 5.789}, "sites": [["Rb", "4c", 0, 0.1063, 0.25], ["Rb", "8g", 0.2061, 0.3829, 0.25], ["Ni", "4c", 0, 0.7007, 0.25], ["O", "4c", 0, 0.8632, 0.25], ["O", "8g", 0.1731, 0.6392, 0.25]], "relaxed_in": "r²SCAN+U (U = 2.4 eV on Ni)", "starting_structure": "a calculated one from the Alexandria database"}, "values": {"electron_mass_mₑ": "over 50", "electron_masses_by_direction_mₑ": {"along c": "over 50", "along a": "over 50", "along b": "over 50"}, "electron_density_of_states_mass_mₑ": 25, "effective_density_of_conduction_states_at_300_K_per_cm3": 3.2e+21, "distance_to_the_next_conduction_band_of_its_spin_eV": 0.0, "hole_mass_mₑ": 28, "hole_masses_by_direction_mₑ": {"along c": 11, "along b": "over 50", "along a": "over 50"}, "hole_density_of_states_mass_mₑ": 21, "effective_density_of_valence_states_at_300_K_per_cm3": 2.4e+21, "distance_to_the_next_valence_band_of_its_spin_eV": 0.0}, "ground_state": {"method": "r²SCAN+U", "program": "dft", "energy_above_hull_meV_per_atom": 30, "magnetic_order": "antiferromagnetic"}, "notes_on_the_results": {"notes": ["Electrons: 130 mₑ along c, 240 along a and 330 along b, with a harmonic mean of 200. Their density-of-states mass, with all bands and valleys, is 25.4 mₑ. At the edge's own wavevector, the next band of its spin lies 0.02 eV higher. Among the states within 0.1 eV of the edge, that vertical distance falls to zero.", "Holes: 10.7 mₑ along c, 120 along b and 220 along a, with a harmonic mean of 28.1. Their density-of-states mass, with all bands and valleys, is 20.8 mₑ. At the edge's own wavevector, the next band of its spin lies 0.04 eV lower. Among the states within 0.1 eV of the edge, that vertical distance falls to zero.", "The gap of these bands, 1.63 eV, is well under HSE06's, 2.81, but HSE06 can overstate the gaps of such compounds, so either may be the nearer.", "The magnetic cell is twice as large as the crystal's primitive cell. That folds the bands, so the next band can be the same one, brought from another wavevector.", "The remaining notes are on the crystal's structure and ground state.", "The crystal lies 30 meV per atom above another structure of this formula, one built by analogy with a form of Rb₃MnO₃, in space group C2/m."], "on_the_method": {"known_error": "We have no test on magnets or on bands as narrow as its electrons' and holes', whose masses depend strongly on the functional and the U, and whose real carriers often hop as small polarons."}}, "run_times": {"this_property": ["r²SCAN+U single point with band energies, 5 runs (28 atoms, 64 k-points, spin-polarised): from 64 s (bands at 1 k-point) to 4.5 min (bands at 320 k-points) on 16 vCPUs (Intel Xeon), summing to 12 min.", "BoltzTraP2, band interpolation and Boltzmann transport (28 atoms, 22 bands, 238 irreducible k-points): 6 s on 4 vCPUs (AMD EPYC).", "Together these used 3.1 vCPU-hours."]}}